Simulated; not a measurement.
{"formula": "Mo3Al2GeSi3", "space_group": "C2", "property": "band gap", "method": {"name": "HSE06, without phonons or spin–orbit coupling", "program": "dft", "known_error": "In our tests HSE06 closed several narrow gaps, of up to 0.3 eV, and an optical one of 0.75 eV. A zero can also be false where the real crystal has a lower symmetry."}, "values": {"band_gap_eV": 0.0}, "structure": {"cell": {"a": 4.718, "b": 8.194, "c": 6.589, "beta": 90.01}, "sites": [["Mo", "2a", 0, 0, 0], ["Mo", "4c", 0.2479, 0.2471, 0.673], ["Al", "4c", 0.2425, 0.4155, 0.3364], ["Ge", "2a", 0, 0.6606, 0], ["Si", "2a", 0, 0.3399, 0], ["Si", "4c", 0.2487, 0.0807, 0.3375]], "relaxed_in": "r²SCAN", "starting_structure": "a calculated one, made by putting other elements into a structure from the Materials Project or the Crystallography Open Database and relaxing it with the learned potential PET-OMat"}, "ground_state": {"method": "r²SCAN", "program": "dft", "energy_above_hull_meV_per_atom": 22, "band_gap_eV": 0.0, "magnetic_order": "none"}, "run_times": {"this_property": ["HSE06 single point with band energies (9 atoms, 144 k-points, bands at 8 k-points): 24 s on 16 vCPUs (AMD EPYC)."]}}